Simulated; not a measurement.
{"formula": "CsZnScF6", "space_group": "Imma", "property": "refractive index and optical absorption", "method": {"name": "r²SCAN by independent particles, moved to HSE06's gap, without excitons, local fields, phonons or spin–orbit coupling", "program": "dft", "known_error": "In our tests on 54 crystals with direct gaps over 1.2 eV, it missed the refractive index measured below the gap by 3% on average, while Abbe numbers were about a quarter too high, and absorption near the edge was often only half the measured."}, "notes": ["The onsets rest on HSE06's gap, which is too narrow in such halides, and leave out excitons, which lower a real edge and so take back part of that error. In our tests on five, that gap lay from 1.5 eV under the measured edge of absorption to 0.3 above it.", "Coordinates of k are in the reciprocal axes of the conventional cell.", "The remaining notes are on the crystal's structure and ground state.", "The gap of a halide in r²SCAN is typically 25 to 35% too narrow, by our tests."], "values": {"refractive_index_at_long_wavelengths": 1.47, "electronic_permittivity": 2.17, "refractive_index_at_589_nm": 1.48, "refractive_index_at_589_nm_by_polarisation": {"along a": 1.49, "along b": 1.47, "along c": 1.48}, "birefringence_at_long_wavelengths": 0.02, "birefringence_at_589_nm": 0.021, "abbe_number": 83, "onset_of_direct_absorption_at_1_per_μm_eV": 7.48, "onset_above_band_gap_eV": 0.26, "onset_of_direct_absorption_at_10_per_μm_eV": 8.43, "direct_absorption_at_589_nm_per_μm": 0, "efficiency_of_an_ideal_solar_cell_0.5_μm_thick_by_direct_absorption_percent": 0.0}, "structure": {"cell": {"a": 7.388, "b": 7.639, "c": 10.675}, "sites": [["Cs", "4e", 0, 0.25, 0.6023], ["Zn", "4c", 0.25, 0.25, 0.25], ["Sc", "4a", 0, 0, 0], ["F", "4e", 0, 0.25, 0.3141], ["F", "4e", 0, 0.25, 0.9319], ["F", "16j", 0.1964, 0.0573, 0.1217]], "relaxed_in": "r²SCAN", "starting_structure": "a calculated one from the Alexandria database"}, "ground_state": {"method": "r²SCAN", "program": "dft", "energy_above_hull_meV_per_atom": 0, "magnetic_order": "none"}, "notes_on_the_results": {"notes": ["Every transition is moved up by 1.63 eV, which makes the least direct gap 7.29 eV, as in HSE06. The band gap in HSE06 is 7.23 eV, and without phonons nothing is absorbed between the two.", "The transition across r²SCAN's least direct gap, at the zone-boundary point k = (0, 0, 1), is weak: its Kane energy 2|p|²/m is 0.06 eV, as a mean over polarisations (0.00 along a, 0.18 along b and 0.00 along c). The first transition at that point whose mean Kane energy is 1 eV or more lies 2.13 eV higher.", "Some polarisation reaches 1 per μm at 7.34 eV, and each has done so by 7.64 eV. But they don't all reach it at once until 8.15 eV. By axis, it is first reached at 7.44 eV along a, 7.34 eV along b and 7.64 eV along c.", "Up to 14 eV, the mean ε₂, smoothed by 0.1 eV, has 5 peaks, of which the lowest in energy and the most prominent are 0.34 at 8.5 eV, 2.1 at 9.8 eV, 1.8 at 10.9 eV and 1.8 at 12.3 eV."]}, "run_times": {"this_property": ["HSE06 single point with band energies (18 atoms, 16 k-points, bands at 3 k-points): 23 s on 16 vCPUs (Intel Xeon).", "r²SCAN single point with independent-particle optics (18 atoms, 72 k-points, 36-point k-mesh for the optics, 150 bands, k·p interpolation between the k-points): 53 s on 4 vCPUs (Intel Xeon).", "r²SCAN single point with independent-particle optics (18 atoms, 72 k-points, 1 k-point for the optics, 51 empty bands): 20 s on 4 vCPUs (Intel Xeon).", "Together these used 11 vCPU-minutes."]}}